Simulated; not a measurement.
{"formula": "WFeAl", "space_group": "I4mm", "property": "relaxed structure and formation energy", "method": {"name": "r²SCAN", "program": "dft", "known_error": "On magnetic metals in our tests, it missed measured formation enthalpies by 0.08 eV per atom and volumes by 2% on average. Its competing phases and elements may have used any of our builds. Put on one zero, their energies agreed within 0.13 meV per atom in nine of ten, but about one magnetic run in fifty ended in another state."}, "notes": ["A learned potential took the relaxation's first steps, and DFT finished it. No distortion of lower symmetry was looked for, except any that an order of spins or orbitals brings, so the crystal may be unstable against one.", "The values with spin–orbit coupling rest on a further run, with no atom moved and the spins started along c. All the others leave it out.", "The hull is built from a list of measured and predicted phases of these elements, in the same method. Most of those were relaxed by a learned potential and then loosely by DFT, which in a few left the potential's cell as it was.", "In our tests the cohesive energies of 22 transition metals missed by 0.4 eV per atom on average, and a compound carries its elements' errors in proportion.", "The states at the Fermi level are averaged over about 0.1 eV.", "The formation energy is relative to bcc W, ferromagnetic bcc Fe and fcc Al.", "Our list of phases has no other structure of this formula, so none was compared.", "r²SCAN puts the magnetic metals Cr, Fe and Co too low in energy beside many of their compounds, so one that has been made can seem unstable, most of all where that element is among its competing phases. In our tests, the formation energies of CoSb, Co₂P, Zr₂Co, HfCo₂, FeGe, FeSi and Cr₃Si lay about 0.1 to 0.2 eV per atom above measured ones, but those of Pt's alloys with Cr or Fe (CrPt₃, FePt, FePt₃ and Fe₃Pt) lay about as far below.", "r²SCAN can give a metal moments that are too large, or that the real one lacks, and can choose the wrong order."], "structure": {"cell": {"a": 2.873, "c": 9.778}, "sites": [["W", "2a", 0, 0, 0], ["Fe", "2a", 0, 0, 0.3412], ["Al", "2a", 0, 0, 0.6908]], "relaxed_in": "r²SCAN", "before_relaxation": {"source": "a calculated one from the Alexandria database", "space_group": "I4mm", "cell": {"a": 2.865, "c": 9.747}, "sites": [["W", "2a", 0, 0, 0], ["Fe", "2a", 0, 0, 0.3399], ["Al", "2a", 0, 0, 0.6917]]}}, "values": {"formation_energy_eV_per_atom": -0.049, "energy_above_hull_meV_per_atom": 117, "cohesive_energy_eV_per_atom": 5.46, "band_gap_eV": 0.0, "states_at_fermi_level_per_eV_per_atom": 0.43, "unenhanced_sommerfeld_coefficient_mJ_per_K2_per_mol_of_atoms": 1.02, "density_g_per_cm3": 10.97, "volume_Å3_per_atom": 13.45, "magnetic_order": "antiferromagnetic", "kind_of_order_is_decided_in_this_method": true, "net_moment_μB_per_formula_unit": 0.0, "formation_energy_with_spin_orbit_eV_per_atom": -0.039, "band_gap_with_spin_orbit_eV": 0.0, "states_at_fermi_level_with_spin_orbit_per_eV_per_atom": 0.44, "dimensions_of_bonding": 3, "is_polar": true, "nearest_neighbours_Å": {"Fe–Al": 2.51, "W–Fe": 2.56}, "neighbours": {"W": "4 Fe at 2.56 Å, 5 Al (4 at 2.76 and 1 at 3.02 Å) and 4 W at 2.87 Å", "Fe": "4 Al at 2.51 Å, 4 W at 2.56 Å and 4 Fe at 2.87 Å [distorted cuboctahedron]", "Al": "4 Fe at 2.51 Å, 5 W (4 at 2.76 and 1 at 3.02 Å) and 4 Al at 2.87 Å"}, "lowest_mixture_of_other_formulas": [{"formula": "W3Al", "space_group": "Pm-3n", "share_of_atoms": 0.444, "formation_energy_eV_per_atom": -0.082, "structure_is_by_analogy": true}, {"formula": "Fe2Al", "space_group": "P-3m1", "share_of_atoms": 0.4, "formation_energy_eV_per_atom": -0.227, "structure_is_from": "Alexandria"}, {"formula": "Fe3Al4", "space_group": "C2/m", "share_of_atoms": 0.156, "formation_energy_eV_per_atom": -0.251, "structure_is_by_analogy": true}], "energy_above_that_mixture_meV_per_atom": 117}, "run_times": {"relaxation_and_ground_state": ["The learned potential PET-OMat, first guess at the structure, which DFT may not use (3 atoms): 10 s on 4 vCPUs (AMD EPYC).", "r²SCAN single point, 15 runs: from 4 s (3 atoms, 800 k-points, light settings) to 34 s (6 atoms, 1,050 k-points, spin-polarised) on 4 vCPUs, summing to 2.8 min.", "r²SCAN single point, 3 runs (12 atoms, 288 k-points, spin-polarised, light settings): 6 to 12 s each on 16 vCPUs (AMD EPYC), summing to 25 s.", "r²SCAN relaxation (3 atoms, 972 k-points, spin-polarised, 6 steps): 15 s on 4 vCPUs (AMD EPYC).", "r²SCAN relaxation, 3 runs (spin-polarised): from 21 s (3 atoms, 6,561 k-points, 5 steps) to 88 s (12 atoms, 252 k-points, 6 steps) on 16 vCPUs, summing to 2.2 min.", "r²SCAN single point with band energies (6 atoms, 1,050 k-points, bands at 456 k-points, spin-polarised): 9 s on 16 vCPUs (AMD EPYC).", "r²SCAN single point with density of states (6 atoms, 256 k-points, 2,048-point k-mesh for the density of states, spin-polarised): 11 s on 16 vCPUs (AMD EPYC).", "r²SCAN+SOC single point with density of states (6 atoms, 256 k-points, 2,048-point k-mesh for the density of states): 16 s on 16 vCPUs (AMD EPYC).", "Together these used 64 vCPU-minutes."]}}